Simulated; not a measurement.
{"formula": "Rb2BaNpS4", "space_group": "P2/m", "property": "refractive index and optical absorption", "method": {"name": "r²SCAN+rVV10 by independent particles, moved to HSE06's gap, without excitons, local fields, phonons or spin–orbit coupling", "program": "dft", "known_error": "We have no test on magnets, and in our tests on 54 other crystals with direct gaps over 1.2 eV, it missed the refractive index measured below the gap by 3% on average."}, "notes": ["Spin–orbit coupling, which is left out, splits a partly filled f shell, and may change the gap and this spectrum markedly.", "The onsets share the error of HSE06's gap. We have no test on such magnets, and in our tests on four magnetic dioxides of actinides HSE06 missed the measured gap by 0.3 eV on average.", "Coordinates of k are in the reciprocal axes of the conventional cell.", "The remaining notes are on the crystal's structure and ground state.", "A partly filled 5f shell has several states in r²SCAN, and a calculation can end in one that is up to 0.1 eV per atom above the lowest, with another gap and another ranking of the magnetic orders.", "The ground state's moments on neptunium are the spins alone, without the orbital moments that spin–orbit coupling brings. The real moments on neptunium, and their order, may be quite different, or they may vanish.", "r²SCAN puts the filled 5f levels of neptunium too high and the empty ones too low, so the real gap may be much wider than r²SCAN's.", "r²SCAN+rVV10 can choose the wrong magnetic order, or give one to a crystal that really has none."], "caution": "Some of these results are doubtful; see the notes after them.", "structure": {"cell": {"a": 7.663, "b": 4.262, "c": 7.925, "beta": 107.99}, "sites": [["Rb", "1a", 0, 0, 0], ["Rb", "1e", 0.5, 0.5, 0], ["Ba", "1f", 0, 0.5, 0.5], ["Np", "1g", 0.5, 0, 0.5], ["S", "2m", 0.2771, 0, 0.7009], ["S", "2n", 0.2954, 0.5, 0.3055]], "relaxed_in": "r²SCAN+rVV10", "starting_structure": "a calculated one from the Alexandria database"}, "values": {"refractive_index_at_long_wavelengths": 2.09, "electronic_permittivity": 4.37, "refractive_index_at_589_nm": 2.21, "refractive_index_at_589_nm_by_polarisation": {"at 35° from c": 2.06, "along b": 2.27, "at 17° from a": 2.29}, "birefringence_at_long_wavelengths": 0.162, "birefringence_at_589_nm": 0.224, "abbe_number": null, "onset_of_direct_absorption_at_1_per_μm_eV": 2.48, "onset_above_band_gap_eV": 0.27, "onset_of_direct_absorption_at_10_per_μm_eV": 3.09, "direct_absorption_at_589_nm_per_μm": 0, "efficiency_of_an_ideal_solar_cell_0.5_μm_thick_by_direct_absorption_percent": 9.8}, "ground_state": {"method": "r²SCAN+rVV10", "program": "dft", "energy_above_hull_meV_per_atom": 37, "magnetic_order": "ferromagnetic", "kind_of_order_is_decided_in_this_method": false}, "notes_on_the_results": {"notes": ["Every transition is moved up by 1.44 eV, which makes the least direct gap 2.43 eV, as in HSE06. The band gap in HSE06 is 2.20 eV, and without phonons nothing is absorbed between the two.", "The transition across r²SCAN+rVV10's least direct gap, at the zone-boundary point k = (0.5, 0.5, 0), is forbidden or nearly so: its Kane energy 2|p|²/m is under 0.01 eV. The first transition at that point whose mean Kane energy is 1 eV or more lies 1.85 eV higher.", "Some polarisation reaches 1 per μm at 2.45 eV, and at 2.89 eV all of them do, a spread of 0.44 eV. The first polarisation lies at 8° from a and the last at 10° from c, 55° apart. In between, the strongest absorption falls back to 1.6 per μm, at 2.68 eV.", "Up to 9 eV, the mean ε₂, smoothed by 0.1 eV, has peaks of 1.6 at 3.2 eV and 4.0 at 5.7 eV.", "The mean index rises by 0.1339 from 656 to 486 nm, for an Abbe number of 9.0, which doesn't count, since the crystal absorbs at or near those wavelengths.", "Sunlight (AM1.5G) offers 10.6 mA/cm² above the band gap of 2.20 eV, of which a film 500 nm thick on a mirror, with no reflection at its front, absorbs 5.6 by direct transitions. With only the radiative loss of a perfect absorber with that gap, a film's efficiency would be 9.8%. That is as uncertain as the absorption near the edge.", "The shift exceeds the gap that it corrects, so the strength of the absorption near the edge is uncertain. Where that absorption is strong, the index is uncertain too, even at long wavelengths. In a magnet one shift for all transitions is crude, and those within an ion's own shell, which colour many such crystals, are missing. With Np, spin–orbit coupling could lower the edge by anything from almost nothing to about 1.2 eV, and no value from this spectrum is corrected for that. If p, d or f levels of Np form a band edge, spin–orbit coupling mixes them, which can brighten a weak or forbidden transition, though not one that parity forbids, and can shrink the spread between polarisations. r²SCAN+rVV10 misplaces the f levels of Np, so the transitions from or to them are unreliable.", "The remaining notes are on the crystal's structure and ground state.", "The magnetic order is undecided, since the lowest states are too close to rank with confidence."]}, "run_times": {"this_property": ["HSE06 single point with band energies, 2 runs (8 atoms, 45 k-points, bands at 7 k-points, spin-polarised): 4.3 to 6.1 min each on 16 vCPUs (Intel Xeon).", "PBEsol+U single point, 2 runs (8 atoms, 12 k-points, spin-polarised): 9 to 17 s each on 4 vCPUs (Intel Xeon).", "PBEsol+U search for the lowest filling of the orbitals (8 atoms, 12 k-points, spin-polarised, light settings): 58 s on 4 vCPUs (Intel Xeon).", "r²SCAN+rVV10 single point with independent-particle optics, 2 runs (8 atoms, 160 k-points, spin-polarised): 53 s (1 k-point for the optics, 31 empty bands) and 3.4 min (61 empty bands, k·p interpolation between the k-points) on 16 vCPUs (Intel Xeon).", "Together these used 4.0 vCPU-hours."]}}